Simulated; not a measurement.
{"formula": "NH4VO3", "space_group": "Pbcm", "property": "spin–orbit splittings at the band edges", "method": {"name": "r²SCAN with spin–orbit coupling", "program": "dft", "known_error": "In our tests on 11 semiconductors with no atom heavier than tellurium, r²SCAN's split-off energies were typically 5% under the measured ones (in Carrier and Wei, arXiv:cond-mat/0403409), while its gaps are usually too narrow, and its spin splittings have had only one test against measurement (Sakano et al., arXiv:1205.3005)."}, "notes": ["The bands, and so the gap, were made self-consistent with spin–orbit coupling, with no atom moved.", "The crystal has an inversion, which with time reversal keeps every level twofold, so no band's spins are split.", "Coordinates of k are in the reciprocal axes of the conventional cell.", "The remaining notes are on the crystal's structure and ground state.", "In our tests on thirteen oxides of pentavalent V, the gap in r²SCAN was from 13% narrower than the measured one to 30% wider, and more often wider."], "structure": {"cell": {"a": 4.764, "b": 11.743, "c": 5.77}, "sites": [["N", "4d", 0.0616, 0.0853, 0.25], ["H", "4d", 0.1108, 0.5309, 0.25], ["H", "4d", 0.2495, 0.0399, 0.25], ["H", "8e", 0.0558, 0.1367, 0.1067], ["V", "4d", 0.4572, 0.8263, 0.25], ["O", "4c", 0.423, 0.25, 0], ["O", "4d", 0.1147, 0.8291, 0.25], ["O", "4d", 0.4319, 0.4599, 0.25]], "relaxed_in": "r²SCAN+rVV10", "starting_structure": "a calculated one from the Materials Project"}, "values": {"r²SCAN_gap_without_the_coupling_eV": 3.49, "r²SCAN_gap_with_the_coupling_eV": 3.49, "valence_top_at": "near k = (0.5, 0, 0.42)", "conduction_bottom_at": "near k = (0, 0, 0.31)", "valence_spin_splitting_meV": 0, "valence_spin_splitting_coefficient_α_eV_Å": 0, "conduction_spin_splitting_meV": 0, "conduction_spin_splitting_coefficient_α_eV_Å": 0}, "ground_state": {"method": "r²SCAN+rVV10", "program": "dft", "energy_above_hull_meV_per_atom": 0, "magnetic_order": "none"}, "notes_on_the_results": {"notes": ["Without the coupling, neither edge is a threefold level that lies clear of the other bands, so no split-off energy is given."]}, "run_times": {"this_property": ["r²SCAN single point (36 atoms, 36 k-points): 14 s on 4 vCPUs (AMD EPYC).", "r²SCAN single point (36 atoms, 120 k-points): 14 s on 16 vCPUs (AMD EPYC).", "r²SCAN single point with band energies, 3 runs (36 atoms, 36 k-points): from 7 s (bands at 72 k-points) to 11 s (bands at 44 k-points) on 16 vCPUs (AMD EPYC), summing to 28 s.", "r²SCAN+SOC single point with band energies (36 atoms, 36 k-points, with a search for the band edges over many further k-points): 15 s on 16 vCPUs (AMD EPYC).", "Together these used 16 vCPU-minutes."]}}